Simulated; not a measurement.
{"formula": "CrW3S8", "space_group": "P-6m2", "property": "band gap", "method": {"name": "HSE06, without phonons or spin–orbit coupling", "program": "dft", "known_error": "In our tests HSE06 left no gap in two magnets that are measured to have one of about 1 eV or more."}, "notes": ["The calculation keeps the crystal's symmetry, so it could miss a gap that needs orbitals or charges to order, or atoms to pair.", "The remaining notes are on the crystal's structure and ground state.", "r²SCAN+rVV10 can give a metal moments that are too large, or that the real one lacks, and can choose the wrong order."], "caution": "The crystal's structure or ground state is in some doubt; see the notes after the results.", "structure": {"cell": {"a": 3.165, "c": 24.793}, "sites": [["Cr", "1a", 0, 0, 0], ["W", "1d", "1/3", "2/3", 0.5], ["W", "2g", 0, 0, 0.2488], ["S", "2g", 0, 0, 0.437], ["S", "2h", "1/3", "2/3", 0.0582], ["S", "2i", "2/3", "1/3", 0.1857], ["S", "2i", "2/3", "1/3", 0.3118]], "relaxed_in": "r²SCAN+rVV10", "starting_structure": "a calculated one, made by putting other elements into a structure from the Materials Project or the Crystallography Open Database and relaxing it with the learned potential PET-OMat"}, "values": {"band_gap_eV": 0.0}, "ground_state": {"method": "r²SCAN+rVV10", "program": "dft", "energy_above_hull_meV_per_atom": 48, "band_gap_eV": 0.0, "band_gap_with_spin_orbit_eV": 0.0, "magnetic_order": "antiferromagnetic"}, "notes_on_the_results": {"notes": ["The valence and conduction bands overlap, by at least 0.13 eV.", "The remaining notes are on the crystal's structure and ground state.", "A non-collinear magnetic order, of which none was calculated, is likely to be lower.", "In its magnetic order, a distortion shifts atoms by up to 0.01 Å, which is averaged out in the structure that is given.", "The ground state's bands, in r²SCAN+rVV10, touch or overlap only slightly, and that functional can close a real gap."]}, "run_times": {"this_property": ["HSE06 single point with band energies, 2 runs (48 atoms, 12 k-points, bands at 7 k-points, spin-polarised): 28 to 30 min each on 32 vCPUs (AMD EPYC).", "PBEsol+U single point, 4 runs (48 atoms, 9 k-points, spin-polarised): 41 to 54 s each on 4 vCPUs (AMD EPYC), summing to 3.1 min.", "PBEsol+U search for the lowest filling of the orbitals (48 atoms, 9 k-points, spin-polarised, light settings): 6.0 min on 4 vCPUs (AMD EPYC).", "Together these used 32 vCPU-hours."]}}